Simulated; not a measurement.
{"formula": "Ba3AgU2S9", "space_group": "P3m1", "property": "Bader charges", "method": {"name": "r²SCAN+rVV10, with Bader's analysis of the density", "program": "our DFT code", "known_error": "In our tests on over 100 crystals, our DFT code's and VASP's mean charges of an element differed by 0.01 e in the median, and by about 0.3 e at most, in perchlorates, where our DFT code's match a calculation with all the electrons."}, "notes": ["Sites are numbered by element in the order of the structure's list, and are given only where an element's atoms differ by 0.05 e or more.", "A Bader charge is not an oxidation state: in a salt it's usually smaller, and in an alloy it also counts how the atoms share the space.", "Our own script averages the atoms' charges, and gives any maximum of the density on a bond between two like atoms of a non-metal or metalloid to those atoms.", "The remaining notes are on the crystal's structure and ground state.", "A partly filled 5f shell has several states in r²SCAN, and a calculation can end in one that is up to 0.1 eV per atom above the lowest, with another gap and another ranking of the magnetic orders. An order of the 5f electrons can distort a crystal far more here than it really does: in our tests it strained a cubic one by 3.5%.", "The ground state's moments on uranium are the spins alone, without the orbital moments that spin–orbit coupling brings. The real moments on uranium, and their order, may be quite different, or they may vanish.", "r²SCAN puts the filled 5f levels of uranium too high and the empty ones too low, so the real gap may be much wider than r²SCAN's.", "r²SCAN+rVV10 can choose the wrong magnetic order, or give one to a crystal that really has none."], "structure": {"cell": {"a": 7.197, "c": 8.921}, "sites": [["Ag", "1a", 0, 0, 0], ["Ba", "1a", 0, 0, 0.4772], ["Ba", "1b", "1/3", "2/3", 0.1526], ["Ba", "1c", "2/3", "1/3", 0.8604], ["U", "1b", "1/3", "2/3", 0.6796], ["U", "1c", "2/3", "1/3", 0.3286], ["S", "3d", 0.169, 0.831, 0.8335], ["S", "3d", 0.4986, 0.5014, 0.5065], ["S", "3d", 0.8335, 0.1665, 0.1717]], "relaxed_in": "r²SCAN+rVV10", "starting_structure": "a calculated one from the Alexandria database"}, "values": {"mean_charges_e": {"Ag": 0.56, "Ba": 1.59, "U": 2.11, "S": -1.06}, "charges_of_unlike_sites_e": {"S1": -0.99, "S2": -1.1, "S3": -1.09}, "mean_basin_volumes_Å3": {"Ag": 16.0, "Ba": 29.1, "U": 17.2, "S": 29.2}}, "ground_state": {"method": "r²SCAN+rVV10", "program": "our DFT code", "energy_above_hull_meV_per_atom": null, "magnetic_order": "antiferromagnetic"}, "notes_on_the_results": {"notes": ["The remaining notes are on the crystal's structure and ground state.", "The crystal's relaxation began in space group P-3m1 with 15 atoms in the primitive cell, and didn't keep that symmetry.", "The f electrons can settle in several states here, and a plain start needn't reach the lowest. So after a first relaxation and search of the magnetic orders, our DFT code searched for it, on coarse settings and with no symmetry imposed. The r²SCAN+rVV10 structure and order were then found again, starting from that search's orbitals. A lower state may still exist, as in a larger cell. The crystal isn't compared with competing phases, since their orbitals weren't searched in that way. The ground state wasn't run with spin–orbit coupling, since such a run can't be started from chosen orbitals here."]}, "run_times": {"this_property": ["Our DFT code, r²SCAN+rVV10 single point with Bader charges (30 atoms, 72 k-points, spin-polarised): 78 min on 4 vCPUs (Intel Xeon)."]}}